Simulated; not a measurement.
{"formula": "NaTl2F3", "space_group": "Immm", "property": "refractive index and optical absorption", "method": {"name": "r²SCAN+rVV10 by independent particles, moved to HSE06's gap, without excitons, local fields, phonons or spin–orbit coupling", "program": "dft", "known_error": "In our tests on 54 crystals with direct gaps over 1.2 eV, it missed the refractive index measured below the gap by 3% on average, while Abbe numbers were about a quarter too high, and absorption near the edge was often only half the measured."}, "notes": ["Local fields would lower the index and the absorption most for light polarised perpendicular to its layers. In our tests on four layered semiconductors, that index less the one within the layers was 0.2 to 0.6 too high, so a large birefringence may be half the real one, and a small one many times too small or of the wrong sign. If p, d or f levels of Tl form a band edge, spin–orbit coupling mixes them, which can shrink the spread between polarisations.", "The onsets share the error of HSE06's gap. In our tests on ten halides of Tl or Pb, HSE06 without spin–orbit coupling missed the measured gap by 0.3 eV on average, either way.", "In our tests on five halides of Tl or Pb, HSE06's gap with the coupling was 0.4 to 1.0 eV narrower than the measured one.", "Coordinates of k are in the reciprocal axes of the conventional cell.", "The remaining notes are on the crystal's structure and ground state.", "Without spin–orbit coupling, the gap in r²SCAN+rVV10 of a halide of Tl or Pb is typically about 10% too narrow.", "With spin–orbit coupling a gap in r²SCAN+rVV10 is usually too narrow, so it needn't be nearer the real one than the gap without."], "caution": "Some of these results are doubtful; see the notes after them.", "values": {"refractive_index_at_long_wavelengths": 2.07, "electronic_permittivity": 4.3, "refractive_index_at_589_nm": 2.24, "refractive_index_at_589_nm_by_polarisation": {"along a": 2.54, "along b": 2.18, "along c": 2.01}, "birefringence_at_long_wavelengths": 0.29, "birefringence_at_589_nm": 0.53, "abbe_number": null, "onset_of_direct_absorption_at_1_per_μm_eV": 2.54, "onset_above_band_gap_eV": 0.01, "onset_of_direct_absorption_at_10_per_μm_eV": 3.29, "direct_absorption_at_589_nm_per_μm": 0, "efficiency_of_an_ideal_solar_cell_0.5_μm_thick_by_direct_absorption_percent": 11.7}, "structure": {"cell": {"a": 3.451, "b": 5.008, "c": 12.252}, "sites": [["Na", "2a", 0, 0, 0], ["Tl", "4i", 0, 0, 0.3356], ["F", "2d", 0.5, 0, 0.5], ["F", "4j", 0.5, 0, 0.119]], "relaxed_in": "r²SCAN+rVV10", "starting_structure": "a calculated one from the Alexandria database"}, "ground_state": {"method": "r²SCAN+rVV10", "program": "dft", "energy_above_hull_meV_per_atom": 62, "magnetic_order": "none"}, "notes_on_the_results": {"notes": ["Every transition is moved up by 0.46 eV, which makes the least direct gap 2.54 eV, as in HSE06. That is also its band gap, to within 0.02 eV.", "The transition across r²SCAN+rVV10's least direct gap, at the zone-boundary point k = (0.5, 0.5, 0), is allowed: its Kane energy 2|p|²/m is 3.82 eV, as a mean over polarisations (9.0 along a, 2.5 along b and 0.00 along c).", "Some polarisation reaches 1 per μm at 2.54 eV, and at 3.35 eV all of them do, a spread of 0.81 eV. By axis, it is first reached at 2.54 eV along a, 2.54 eV along b and 3.35 eV along c.", "Up to 10 eV, the mean ε₂, smoothed by 0.1 eV, has peaks of 3.0 at 3.9 eV, 4.2 at 5.3 eV, 4.2 at 6.2 eV and 2.5 at 9.9 eV.", "The mean index rises by 0.3896 from 656 to 486 nm, for an Abbe number of 3.2, which doesn't count, since the crystal absorbs at or near those wavelengths.", "The mean indices, the absorption, its onsets and the efficiency are from n and k averaged over the three principal polarisations, whose permittivities are the eigenvalues of the complex tensor. The electronic permittivity is the mean of those eigenvalues in the static limit, and so needn't be the mean index squared.", "Sunlight (AM1.5G) offers 5.8 mA/cm² above the band gap of 2.53 eV, of which a film 500 nm thick on a mirror, with no reflection at its front, absorbs 5.7. With only the radiative loss of a perfect absorber with that gap, a film's efficiency would be 11.7%.", "Spin–orbit coupling, which is left out, narrows the least direct gap by 0.18 eV, and may move the onsets by as much."]}, "run_times": {"this_property": ["HSE06 single point with band energies (6 atoms, 135 k-points, bands at 3 k-points): 14 s on 16 vCPUs (Intel Xeon).", "r²SCAN+rVV10 single point with independent-particle optics (6 atoms, 200 k-points, 100-point k-mesh for the optics, 50 bands, k·p interpolation between the k-points): 31 s on 4 vCPUs (Intel Xeon).", "r²SCAN+rVV10 single point with independent-particle optics (6 atoms, 200 k-points, 1 k-point for the optics, 10 empty bands): 23 s on 4 vCPUs (Intel Xeon).", "Together these used 7.3 vCPU-minutes."]}}